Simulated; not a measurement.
{"formula": "RbAgCoCl4", "space_group": "P2_1/m", "property": "band gap", "method": {"name": "HSE06, without phonons or spin–orbit coupling", "program": "dft", "known_error": "In our tests on 44 magnetic insulators of 3d metals, HSE06 missed the measured gap, mostly an edge of absorption, by 0.7 eV on average, and was usually too wide."}, "notes": ["Excitations within a partly filled d shell can absorb light far below this gap.", "Coordinates of k are in the reciprocal axes of the conventional cell.", "The remaining notes are on the crystal's structure and ground state.", "r²SCAN+U+rVV10 can choose the wrong magnetic order, or give one to a crystal that really has none."], "structure": {"cell": {"a": 6.139, "b": 6.967, "c": 8.864, "beta": 107.78}, "sites": [["Rb", "2e", 0.241, 0.25, 0.4308], ["Ag", "2e", 0.32, 0.25, 0.9691], ["Co", "2e", 0.704, 0.25, 0.8196], ["Cl", "2e", 0.8488, 0.25, 0.6138], ["Cl", "2e", 0.9654, 0.25, 0.0616], ["Cl", "4f", 0.4526, -0.0014, 0.7817]], "relaxed_in": "r²SCAN+U+rVV10 (U = 2.3 eV on Co)", "starting_structure": "a calculated one from the Alexandria database"}, "values": {"band_gap_eV": 4.25, "gap_type": "indirect, but nearly direct", "valence_top_at": "zone-boundary point k = (0, 0, 0.5)", "conduction_bottom_at": "zone-boundary point k = (0.5, 0, −0.5)", "least_direct_gap_eV": 4.27, "least_direct_gap_at": "zone-boundary point k = (0.5, 0, −0.5)", "sizes_of_the_largest_moments_within_atomic_spheres_μB": {"Co": 2.58}}, "ground_state": {"method": "r²SCAN+U+rVV10", "program": "dft", "energy_above_hull_meV_per_atom": 39, "band_gap_eV": 3.01, "magnetic_order": "antiferromagnetic"}, "run_times": {"this_property": ["HSE06 single point with band energies (14 atoms, 18 k-points, bands at 8 k-points, spin-polarised): 87 s on 16 vCPUs (Intel Xeon)."]}}